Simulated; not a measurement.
{"formula": "Y4Ga12Sn", "space_group": "Im-3m", "property": "optical response and colour of a metal", "method": {"name": "r²SCAN", "program": "dft", "known_error": "In our tests on 21 metals, its reflectance near 633 nm missed the measured one by 4 percentage points in the median, but by 19 to 28 in copper, TiN and AuAl₂, and in an earlier test by 38 in VN."}, "notes": ["The spectrum is that of independent particles, without local fields or spin–orbit coupling. The free electrons' damping isn't calculated, but taken as 0.1 eV. The transitions between bands are smeared by 0.1 eV, and their lifetimes, which would smooth peaks and dips, are left out.", "A reflectance is a flat surface's at normal incidence, and the colour is that of its mirror reflection in daylight. They and ε are means over polarisations. The film is free-standing and has that mean ε, and the sunlight is AM1.5G. The sphere is far smaller than the wavelength, and a value for a range is a mean over photon energy.", "The lowest plasmon is taken as the first energy at which ε₁ rises through zero with an ε₂ under 2, or under 5 if that zero is sharp. The strongest peak of energy loss can lie far higher. Over 8 eV ε₁ often grazes zero, so the plasmon can be many eV wide, and another zero could have counted. Its energy hasn't been tested against measurement.", "The remaining notes are on the crystal's structure and ground state.", "r²SCAN puts grey tin, the reference for Sn, about 0.1 eV per atom too far below white tin, the metal (against the real difference in Mehl et al., arXiv:2010.07168). So a metal's formation energy can be about 0.1 eV too high for each Sn atom, as our fit to measured intermetallics also finds, with a wide scatter. That changes its energy above the hull only where elemental Sn is a competing phase."], "structure": {"cell": {"a": 8.772}, "sites": [["Y", "8c", 0.25, 0.25, 0.25], ["Ga", "12d", 0.25, 0, 0.5], ["Ga", "12e", 0.3224, 0, 0], ["Sn", "2a", 0, 0, 0]], "relaxed_in": "r²SCAN", "starting_structure": "a calculated one from the Alexandria database"}, "values": {"unscreened_plasma_energy_of_free_electrons_eV": 4.61, "lowest_plasmon_eV": 13.98, "interband_onset_eV": null, "reflectance_percent": {"450 nm": 66, "550 nm": 71, "633 nm": 71, "650 nm": 71}, "permittivity_at_633_nm": {"ε1": -17, "ε2": 32}, "interband_ε2": {"0.5 eV": 101, "0.75 eV": 69, "1 eV": 55, "1.25 eV": 58, "1.5 eV": 50, "2 eV": 30, "3 eV": 16, "5 eV": 6.9}, "plasmonic_quality_−ε1/ε2_at_633_nm": 0.53, "colour_CIELAB": {"L*": 87, "a*": 0, "b*": 3, "C*": 3}, "sunlight_absorbed_by_an_opaque_piece_percent": 28, "daylight_through_a_10_nm_film_percent": 14, "absorption_of_a_small_sphere_in_water_um2_per_um3": {"400 to 700 nm": 10, "700 to 1350 nm": 2.7}, "mean_interband_ε2_from_800_to_2500_nm": 62}, "ground_state": {"method": "r²SCAN", "program": "dft", "energy_above_hull_meV_per_atom": 71, "magnetic_order": "none"}, "notes_on_the_results": {"notes": ["With the transitions between bands, the lowest plasmon lies at 13.98 eV, where the mean ε₁ rises through zero and ε₂, with the free electrons' part, is 0.12.", "The mean ε₂ of the transitions between bands is already over 1 at 0.3 eV, the lowest energy that is looked at, so no onset is given. A clear window, in which it stays under 1 just above the plasmon, is looked for only where the plasmon lies under 5 eV.", "The absorption of a small sphere of it in water has no strong, clear peak between 0.5 and 5 eV, but rises to 73 μm² per μm³ by 5 eV. The sphere's plasmon needs ε₁ near −3.5 and a small ε₂."]}, "run_times": {"this_property": ["r²SCAN single point with independent-particle optics (17 atoms, 6×6×6 k-mesh, 225 bands, k·p interpolation between the k-points): 2.1 min on 4 vCPUs (Intel Xeon)."]}}